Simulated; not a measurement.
{"formula": "CsBr", "space_group": "Pm-3m", "property": "relaxed structure and ground state", "method": {"name": "r²SCAN0", "program": "dft", "in_general": "The crystal is relaxed with density functional theory in a plane-wave PAW code, using r²SCAN0, a hybrid of r²SCAN with a quarter of exact exchange, with spin. DFT starts from a learned potential's guess (PET-MAD or PET-OMat) where that lies near the starting structure, and from the starting structure too where the guess goes far. A few collinear magnetic orders are tried wherever a moment survives, and the relaxation keeps the starting symmetry unless such an order lowers it. All this is at 0 K, for perfectly ordered crystals, without zero-point energy, spin–orbit coupling, a Hubbard U or long-range dispersion forces. Here r²SCAN relaxes each crystal first and searches its magnetic orders. r²SCAN0 then relaxes it again on a coarser k-mesh, and its energy is corrected to the usual mesh by the change that r²SCAN shows between the two. In HSE06, where we tested it, that leaves an error of about 2 meV per atom in an insulator, and up to 20 in a metal. Where both functionals give a crystal no moments and a gap of over 0.15 eV, and r²SCAN shows that the coarser mesh displaces its structure, that is corrected in the same way."}, "structure": {"cell": {"a": 4.31}, "sites": [["Cs", "1a", 0, 0, 0], ["Br", "1b", 0.5, 0.5, 0.5]], "relaxed_in": "r²SCAN0", "starting_structure": "a measured one from the Crystallography Open Database", "before_relaxation": {"space_group": "Pm-3m", "cell": {"a": 4.286}, "sites": [["Cs", "1a", 0, 0, 0], ["Br", "1b", 0.5, 0.5, 0.5]]}}, "values": {"volume_Å3_per_atom": 40.03, "density_g_per_cm3": 4.41, "formation_energy_eV_per_atom": -2.086, "band_gap_eV": 6.77, "least_direct_gap_eV": 6.77, "magnetic_order": "none"}, "measured": ["Measured at an unlisted temperature: a = 4.286 Å (Wyckoff, Crystal Structures, volume 1, 1963; COD 9008788). That cell is probably in the old kX units, and so may be 0.2% too short. The relaxed volume is 1.7% larger."], "notes_on_the_results": {"notes": ["Relaxed CsBr: space group Pm-3m, 2 atoms in the primitive cell, 40.03 Å³ per atom, 4.41 g/cm³", "Neighbours: Cs has 8 Br at 3.73 Å [CsBr₈ cube]. Br has 8 Cs at 3.73 Å.", "Formation energy: −2.086 eV per atom, from bcc Cs (space group Im-3m) and solid Br₂ (space group Cmce).", "Magnetism: no moments.", "r²SCAN had relaxed the crystal to 40.42 Å³ per atom.", "Band gap (r²SCAN0): 6.77 eV, direct, at Γ. The valence bands are as high at M, to within 0.01 eV. On this structure r²SCAN's gap is 5.23 eV, and direct."]}, "run_times": {"this_calculation": ["The learned potential PET-MAD, first guess at the structure, which DFT may not use (2 atoms): 14 s on 4 vCPUs (Intel Xeon).", "r²SCAN single point, 3 runs (2 atoms): from 1 s (500 k-points) to 2 s (108 k-points, spin-polarised) on 4 vCPUs (Intel Xeon), summing to 4 s.", "r²SCAN relaxation, 2 runs (2 atoms): 3 s (108 k-points, 4 steps) and 3 s (500 k-points, 3 steps) on 4 vCPUs (Intel Xeon).", "r²SCAN0 relaxation (2 atoms, 54 k-points, 4 steps): 58 s on 16 vCPUs (Intel Xeon).", "r²SCAN single point with band energies, 2 runs (2 atoms, 108 k-points): 1 s (bands at 12 k-points) and 2 s (bands at 48 k-points) on 4 vCPUs (Intel Xeon).", "r²SCAN0 single point with band energies (2 atoms, 54 k-points, bands at 2 k-points): 50 s on 16 vCPUs (Intel Xeon).", "Together these used 31 vCPU-minutes."]}}